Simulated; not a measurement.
{"material": "A free film of antipolar orthorhombic (Pbca) ZrO2 with (100) faces, 7 layers of cations thick, at its crystal's own lattice, bare", "series": ["A free film of ZrO2 with faces that come from the fluorite cube's {100}, 7 layers of cations thick, at its crystal's own lattice, bare. What changes is the phase and its face.", "A free film of antipolar orthorhombic (Pbca) ZrO2 with (100) faces, at its crystal's own lattice, bare. What changes is the thickness.", "A free film of a compound in the phase antipolar orthorhombic (Pbca) with (100) faces, 7 layers of cations thick, at its crystal's own lattice, bare. What changes is the compound."], "method": "Plane-wave PAW DFT in VASP 6.6.1, with static nuclei and a 600 eV cutoff, on a neutral periodic film of Zr14O28 with 14 Å of vacuum and a dipole correction. It was cut from the crystal's r²SCAN+rVV10 structure (indexed on a cell of 10.068, 5.263 and 5.085 Å at 90.0°, 90.0° and 90.0°), with a face of 5.085 × 5.263 Å at 90.0°. Energies are on a 2×2 k-mesh that is shifted off Γ. Levels are on a 2×2 one with Γ, which can miss a band's edge, and so are HSE06's energies, as differences from r²SCAN+rVV10's. One-shot HSE06 is HSE06's energy and levels on r²SCAN+rVV10's orbitals, without self-consistency. There is no vibrational energy, substrate or electrode. The learned potential PET-MAD, with an electrostatic term of ours, relaxed 382 arrangements of a face on 1 cut between the layers of cations, with the inside held, and then 24 whole films. It also relaxed 13 starts made from the forms that like films take at another thickness or strain, in a smaller cell or in a like compound. This film comes from such a start. With steps from PET-MAD, r²SCAN+rVV10 relaxed 5 structures, and this is the lowest that keeps the phase. The others ended +0.02, +0.09, +0.14 and +0.22 eV from it. No larger cell was searched, and no other phase unless this film or a like one fell into it. Every atom was free, with no symmetry. The other functionals' values are single points on that structure and on its crystal's. By our own marks, a film keeps its phase if at most a twentieth of its middle layers' bonds break, as few are new, and as vectors they lie within 0.35 Å of the crystal's on average. A bond that moves by over 1.2 Å counts as broken.", "known_errors": ["r²SCAN+rVV10's bare surface energies, as means over Wulff shapes, against 17 measured on oxides, nearly all by calorimetry on powders: 28% off on average (our mark is 25%), and 7 are too large in size; the changes between them are 79% off (mark 50%), and 37 of 49 go the right way. This missed our marks. The measurements disagree too: monoclinic ZrO2 has 3.45 J/m² by its heat of solution (Radha et al., 2009), and 1.93 by that of adsorbing water (Drazin and Castro, 2015).", "r²SCAN+rVV10's shifts of the outer atoms, against 18 from diffraction on TiO2, Al2O3, MgO and ZnO: 64% off on average (our mark is 40%), and 12 are too large in size; 16 of 18 have the right sign. This missed our marks.", "The crystals' ionisation energies in HSE06, one-shot or self-consistent, against 9 from photoemission on oxides and GaN: 7% off on average (our mark is 10%), and 3 are too large in size; the changes between them are 71% off (mark 50%), and 24 of 27 go the right way. This missed our marks.", "A search with twice the effort, from another seed, found a lower form, by over 0.02 J/m², in 0 of 40 bare films that keep their phase. The largest gain was 0.00 J/m², or 0% of their mean surface energy.", "The records give the forms so found, but a film with no such start may have missed as much.", "In PBEsol, Quantum ESPRESSO's energies for each area differ from VASP's by 1.1% on average, in 82 of our bare films.", "On average over the 319 of our bare ZrO2 films that had both, one-shot HSE06 differs from self-consistent HSE06 by 0.2% in the energy for each area, +0.05 eV (+0.6%) in the ionisation energy and +0.12 eV (+2.4%) in the gap."], "thickness_at_the_crystal's_density_nm": 1.76, "r²SCAN+rVV10_phase": "Of the 56 bonds that its middle has as cut, it has broken 2, and it has made 0 new. As vectors they lie 0.20 Å from the crystal's. The coordination there is 6.6. So it keeps its phase.", "energies": {"about": "The film's energy over that of its crystal, for the area of its two faces, so it's their mean.", "surface_energy_J_per_m2": {"r²SCAN+rVV10": 2.181, "r²SCAN": 1.908, "PBEsol": 1.812, "LDA": 2.104, "one-shot HSE06": 1.778, "HSE06": 1.776, "spread_as_percent_of_the_main_value": 19}, "the_compound's_usual_phase": "monoclinic (P2₁/c)", "the_film's_energy_over_that_phase's_crystal_meV_per_cation": {"r²SCAN+rVV10": 541.5, "r²SCAN": 495.2, "PBEsol": 473.4, "LDA": 528.6, "one-shot HSE06": 478.8, "HSE06": 478.9}, "its_own_crystal's_part_of_that_meV_per_cation": {"r²SCAN+rVV10": 21.0, "r²SCAN": 39.8, "PBEsol": 41.0, "LDA": 26.4, "one-shot HSE06": 54.5, "HSE06": 55.1}}, "r²SCAN+rVV10_stress": {"about": "The film's stress beyond its crystal's, as the mean of its two faces. It's positive where a face would shrink, and x is along the cell's first axis.", "surface_stress_N_per_m": {"xx": 0.37, "yy": 2.89, "xy": 3.61}}, "levels_eV": {"the_top's_vacuum_over_the_bottom's": {"r²SCAN+rVV10": -0.18, "r²SCAN": -0.18, "PBEsol": -0.19, "LDA": -0.18, "HSE06": -0.16}, "about_the_edges": "Against the vacuum beside each face. The film's own edges are its last filled and first empty levels, wherever in the film they lie. The crystal's edges are those of the bulk, placed by the mean potential at the middle layers' cations, so they leave out surface states and confinement.", "the_film's_own_edges": {"r²SCAN+rVV10": {"top": {"ionisation_energy": 7.19, "electron_affinity": 3.33}, "bottom": {"ionisation_energy": 7.36, "electron_affinity": 3.5}, "gap": 3.86}, "one-shot HSE06": {"top": {"ionisation_energy": 7.96, "electron_affinity": 2.89}, "bottom": {"ionisation_energy": 8.12, "electron_affinity": 3.06}, "gap": 5.07}, "HSE06": {"top": {"ionisation_energy": 7.91, "electron_affinity": 2.96}, "bottom": {"ionisation_energy": 8.07, "electron_affinity": 3.13}, "gap": 4.95}}, "the_crystal's_edges": {"r²SCAN+rVV10": {"top": {"ionisation_energy": 7.68, "electron_affinity": 3.32}, "bottom": {"ionisation_energy": 7.85, "electron_affinity": 3.49}, "gap": 4.35}, "one-shot HSE06": {"top": {"ionisation_energy": 8.43, "electron_affinity": 2.86}, "bottom": {"ionisation_energy": 8.6, "electron_affinity": 3.03}, "gap": 5.57}, "HSE06": {"top": {"ionisation_energy": 8.43, "electron_affinity": 2.95}, "bottom": {"ionisation_energy": 8.6, "electron_affinity": 3.11}, "gap": 5.48}}}, "r²SCAN+rVV10_structure": {"about": "Coordinations are Hoppe's effective ones, with their weighted bond lengths. An anion's charge is Bader's, with its hydrogens'. A face's anions are those down to 1.2 Å under its outer layer of cations.", "space_group_within_0.05_A": "P1", "its_cut_leaves_two_like_faces": false, "the_crystal": {"coordination": 6.8, "bond_A": 2.151, "bader_charge_e": 2.68, "anions": ["8 O on 3 cations at 2.12 Å, -1.33 e", "8 O on 4 cations at 2.19 Å, -1.35 e"]}, "layers_of_cations_from_the_top": {"coordination": [5.4, 6.8, 6.9, 6.8, 6.2, 6.3, 4.9], "bond_A": [2.088, 2.146, 2.154, 2.149, 2.125, 2.138, 2.072], "bader_charge_e": [2.58, 2.67, 2.68, 2.68, 2.67, 2.68, 2.6]}, "spacings_between_them_A": [2.275, 2.715, 2.329, 2.701, 2.603, 2.659], "their_changes_from_the_crystal's_percent": [-2.1, 0.2, 0.2, -0.3, 12.0, -1.9], "each_face's_anions_and_any_foreign_ones_inside": {"top": ["2 O on 2 cations at 1.99 Å, -1.23 e", "2 O on 4 cations at 2.23 Å, -1.37 e"], "bottom": ["2 O on 2 cations at 2.04 Å, -1.27 e", "1 O on 3 cations at 2.09 Å, -1.32 e", "1 O on 4 cations at 2.27 Å, -1.36 e"]}, "cell_A": [[5.085, 0.0, 0.0], [0.0, 5.263, 0.0], [0.0, 0.0, 31.3]], "fractional_positions": {"O": "0.5901 0.3034 0.7759; 0.0904 0.1145 0.7758; 0.5062 0.7294 0.7177; 0.0059 0.6890 0.7176; 0.4947 0.2067 0.6984; 0.9944 0.2119 0.6983; 0.3742 0.5849 0.6412; 0.8743 0.8332 0.6409; 0.3699 0.0825 0.6150; 0.8695 0.3364 0.6147; 0.5007 0.6985 0.5550; 0.0035 0.7224 0.5544; 0.4978 0.2210 0.5409; 0.9997 0.2007 0.5398; 0.6275 0.8286 0.4798; 0.1129 0.5886 0.4784; 0.6167 0.3122 0.4567; 0.1293 0.0696 0.4527; 0.5168 0.7026 0.3997; 0.9874 0.3047 0.3866; 0.4981 0.2170 0.3748; 0.9687 0.8143 0.3699; 0.4551 0.7761 0.3164; 0.9853 0.3460 0.3064; 0.4907 0.3125 0.2872; 0.0075 0.8717 0.2813; 0.5180 0.8469 0.2305; 0.0178 0.3706 0.2241", "Zr": "0.7635 0.0241 0.7442; 0.2637 0.3942 0.7441; 0.2502 0.9161 0.6715; 0.7502 0.5030 0.6715; 0.2461 0.4232 0.5850; 0.7476 0.9961 0.5844; 0.7510 0.4984 0.5109; 0.2562 0.9295 0.5097; 0.2771 0.4354 0.4263; 0.7607 0.0023 0.4217; 0.7101 0.5297 0.3455; 0.2001 0.0626 0.3362; 0.2682 0.6067 0.2588; 0.7755 0.1282 0.2530"}}, "run_times": ["a crystal's r²SCAN+rVV10 relaxation in VASP, with steps from PET-MAD, 10 runs (12 to 24 atoms): 274 to 1,537 s each on 16 vCPUs (AMD EPYC, Intel Xeon).", "a search of the faces with the learned potential PET-MAD, 2 runs (42 atoms): 223 to 870 s each on 16 vCPUs (AMD EPYC, Intel Xeon).", "a film's r²SCAN+rVV10 relaxation in VASP, with steps from PET-MAD, 5 runs (42 atoms): 571 to 1,216 s each on 16 vCPUs (AMD EPYC, Intel Xeon).", "relaxations with the learned potential PET-MAD, 3 runs (42 atoms): 49 to 90 s each on 8 vCPUs (AMD EPYC, Intel Xeon).", "a film's single points in VASP, in r²SCAN+rVV10, r²SCAN, PBEsol and the LDA, with Bader's charges by critic2 (42 atoms): 662 s on 16 vCPUs (AMD EPYC).", "a film's one-shot HSE06 single point in VASP, after one in r²SCAN+rVV10 (42 atoms): 530 s on 16 vCPUs (Intel Xeon).", "a film's HSE06 single point in VASP, after one in r²SCAN+rVV10 (42 atoms): 4,063 s on 32 vCPUs (AMD EPYC).", "a crystal's single points in VASP, in r²SCAN+rVV10, r²SCAN, PBEsol and the LDA, with Bader's charges by critic2 (24 atoms): 333 s on 8 vCPUs (AMD EPYC).", "a crystal's one-shot HSE06 single point in VASP, after one in r²SCAN+rVV10, 2 runs (24 atoms): 216 to 330 s each on 16 vCPUs (AMD EPYC).", "a crystal's HSE06 single point in VASP, after one in r²SCAN+rVV10, 3 runs (12 to 24 atoms): 1,148 to 4,087 s each on 32 vCPUs (AMD EPYC).", "a crystal's single points in VASP, in r²SCAN+rVV10, r²SCAN, PBEsol and the LDA, with Bader's charges by critic2, 2 runs (12 to 24 atoms): 179 to 523 s each on 16 vCPUs (AMD EPYC).", "a crystal's one-shot HSE06 single point in VASP, after one in r²SCAN+rVV10 (12 atoms): 197 s on 8 vCPUs (AMD EPYC).", "a crystal's r²SCAN+rVV10 relaxation in VASP, with steps from PET-MAD, 2 runs (12 atoms): 330 to 446 s each on 8 vCPUs (Intel Xeon)."]}